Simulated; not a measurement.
{"formula": "DyAl3C3", "space_group": "P6_3/mmc", "property": "elastic stiffness", "method": {"name": "r²SCAN, from the stresses under strains of about 1% with the atoms relaxed, at 0 K", "program": "our DFT code", "known_error": "In our tests of r²SCAN on semiconductors and insulators without moments, the bulk modulus was typically 6% from the measured one (167 crystals), and the shear modulus 4%, mostly too high (57)."}, "notes": ["The constants are the independent ones, in Voigt's notation, with x along a and y in the plane of a and b.", "The first three moduli are a polycrystal's, as Hill's means of Reuss's and Voigt's bounds, and they give the sound speeds and the Debye temperature. The hydrostatic bulk modulus is a single crystal's, in the limit of zero pressure. The minimum conductivity is Cahill's estimate of what vibrations alone would carry in the same solid fully disordered, at high temperature, and isn't the crystal's.", "An elastically stable crystal can still have unstable vibrations.", "With 4f held in the core, any softening from those electrons' order or their response to a strain is left out. In our tests on 19 such crystals of trivalent lanthanides, eight of them elements, the bulk modulus was typically 4% from the measured one.", "The remaining notes are on the crystal's structure and ground state.", "Dy is calculated as trivalent, with its 4f electrons held in the core, so their moment and levels are left out. Its PAW file is pslibrary's, regenerated with an added f projector that was set by agreement with VASP."], "caution": "The crystal's structure or ground state is in some doubt; see the notes after the results.", "structure": {"cell": {"a": 3.419, "c": 17.266}, "sites": [["Dy", "2a", 0, 0, 0], ["Al", "2c", "1/3", "2/3", 0.25], ["Al", "4f", "1/3", "2/3", 0.6341], ["C", "2d", "1/3", "2/3", 0.75], ["C", "4f", "1/3", "2/3", 0.0933]], "relaxed_in": "r²SCAN", "starting_structure": "a calculated one from the Materials Project"}, "values": {"bulk_modulus_GPa": 169, "shear_modulus_GPa": 148, "young_modulus_GPa": 344, "poisson_ratio": 0.16, "elastically_stable": true, "elastic_constants_GPa": {"C11": 368, "C12": 84.1, "C13": 70.3, "C33": 340, "C44": 158}, "density_g_per_cm3": 5.31, "hydrostatic_bulk_modulus_GPa": 169, "bulk_modulus_bounds_GPa": [169, 170], "shear_modulus_bounds_GPa": [148, 148], "universal_anisotropy_index": 0.02, "bulk_over_shear_modulus": 1.14, "young_moduli_along_x_y_z_GPa": [340, 340, 318], "linear_compressibilities_along_x_y_z_per_TPa": [1.87, 1.87, 2.17], "longitudinal_sound_speed_km_per_s": 8.31, "transverse_sound_speed_km_per_s": 5.28, "mean_sound_speed_km_per_s": 5.8, "debye_temperature_K": 745, "minimum_lattice_thermal_conductivity_W_per_m_K": 2.0}, "ground_state": {"method": "r²SCAN", "program": "our DFT code", "energy_above_hull_meV_per_atom": 0, "magnetic_order_without_4f_moments": "none"}, "notes_on_the_results": {"notes": ["The remaining notes are on the crystal's structure and ground state.", "In r²SCAN, a gap as narrow as this crystal's is often half the real one, or less."]}, "run_times": {"this_property": ["Our DFT code, r²SCAN relaxation in a fixed cell for the elastic constants, 4 runs (14 atoms, 1,600 k-points): from 17 s (3 steps) to 1.7 min (6 steps) on 16 vCPUs (AMD EPYC), summing to 4.1 min."]}}